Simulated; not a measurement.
{"formula": "Au2SnBi", "space_group": "R3m", "property": "optical response and colour of a metal", "method": {"name": "r²SCAN+rVV10", "program": "dft", "known_error": "In our tests on 21 metals, its reflectance near 633 nm missed the measured one by 4 percentage points in the median, but by 19 to 28 in copper, TiN and AuAl₂, and in an earlier test by 38 in VN."}, "notes": ["The spectrum is that of independent particles, without local fields or spin–orbit coupling. The free electrons' damping isn't calculated, but taken as 0.1 eV. The transitions between bands are smeared by 0.1 eV, and their lifetimes, which would smooth peaks and dips, are left out.", "A reflectance is a flat surface's at normal incidence, and the colour is that of its mirror reflection in daylight. They and ε are means over polarisations. The film is free-standing and has that mean ε, and the sunlight is AM1.5G. The sphere is far smaller than the wavelength, and a value for a range is a mean over photon energy.", "r²SCAN+rVV10 puts the filled d bands of Au too high, so any transitions from them begin too low, in a true metal by some tenths of an eV.", "The lowest plasmon is taken as the first energy at which ε₁ rises through zero with an ε₂ under 2, or under 5 if that zero is sharp. The strongest peak of energy loss can lie far higher. Over 8 eV ε₁ often grazes zero, so the plasmon can be many eV wide, and another zero could have counted. Its energy hasn't been tested against measurement."], "structure": {"cell": {"a": 4.142, "c": 19.633}, "sites": [["Au", "3a", 0, 0, 0], ["Au", "3a", 0, 0, 0.152], ["Sn", "3a", 0, 0, 0.4076], ["Bi", "3a", 0, 0, 0.5784]], "relaxed_in": "r²SCAN+rVV10", "starting_structure": "a calculated one from the Alexandria database"}, "values": {"unscreened_plasma_energy_of_free_electrons_eV": 7.16, "least_unscreened_plasma_energy_over_polarisations_eV": 6.83, "polarisation_of_plasmon_and_onset": "along c", "lowest_plasmon_eV": 10.41, "interband_onset_eV": null, "reflectance_percent": {"450 nm": 75, "550 nm": 78, "633 nm": 77, "650 nm": 77}, "permittivity_at_633_nm": {"ε1": -26, "ε2": 27}, "interband_ε2": {"0.5 eV": 44, "0.75 eV": 66, "1 eV": 66, "1.25 eV": 46, "1.5 eV": 38, "2 eV": 25, "3 eV": 8.4, "5 eV": 4.5}, "plasmonic_quality_−ε1/ε2_at_633_nm": 0.95, "colour_CIELAB": {"L*": 91, "a*": 0, "b*": 2, "C*": 2}, "sunlight_absorbed_by_an_opaque_piece_percent": 23, "daylight_through_a_10_nm_film_percent": 16, "width_of_hyperbolic_range_eV": 0.0, "absorption_of_a_small_sphere_in_water_um2_per_um3": {"400 to 700 nm": 9.8, "700 to 1350 nm": 2.5}, "mean_interband_ε2_from_800_to_2500_nm": 55}, "ground_state": {"method": "r²SCAN+rVV10", "program": "dft", "energy_above_hull_meV_per_atom": 73, "magnetic_order": "none"}, "notes_on_the_results": {"notes": ["The free electrons' plasma energy is 7.16 eV (6.8 across c and 7.8 along c). The plasmon is given for light polarised along c, where the crystal conducts best. With the transitions between bands, the lowest plasmon lies at 10.41 eV, where that polarisation's ε₁ rises through zero and ε₂, with the free electrons' part, is 1.2.", "Up to 8 eV, the mean ε₂ of the transitions between bands has a local peak of 64 at 0.8 eV. For light polarised along c, the ε₂ of the transitions between bands is already over 1 at 0.3 eV, the lowest energy that is looked at, so no onset is given. A clear window, in which it stays under 1 just above the plasmon, is looked for only where the plasmon lies under 5 eV.", "At 633 nm, depending on the polarisation, it reflects 74% across c and 83% along c, a contrast of 9 points.", "The absorption of a small sphere of it in water has no strong, clear peak between 0.5 and 5 eV, but rises to 120 μm² per μm³ by 5 eV. The sphere's plasmon needs ε₁ near −3.5 and a small ε₂.", "The remaining notes are on the crystal's structure and ground state.", "The crystal lies 73 meV per atom above another structure of this formula, one from Alexandria in space group Pmmn."]}, "run_times": {"this_property": ["r²SCAN+rVV10 single point with independent-particle optics (4 atoms, 784 k-points, 63 bands, k·p interpolation between the k-points): 41 s on 4 vCPUs (AMD EPYC)."]}}